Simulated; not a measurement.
{"formula": "Zn2GeSiN4", "space_group": "P2_1", "property": "point defect", "of": {"defect": "Si vacancy"}, "method": {"name": "HSE06 supercell at one k-point, with the atoms held where r²SCAN left them after a search in PBEsol, and corrected for its size", "program": "VASP 6.6.1, with our DFT code for the band gap and the permittivities, and pydefect 0.10.1 for the correction", "known_error": "This sort of defect wasn't checked systematically, but donors' levels deeper than 0.1 eV were 0.3 eV from measured ones on average, and anion vacancies' 0.5 eV; it binds localised holes less deeply than our study in r²SCAN, by up to 2 eV in the widest gaps."}, "notes": ["Charges from +2 to −4 were calculated, in a supercell of 64 atoms whose images lie 9.7 Å apart. There, at one mean-value k-point, away from Γ, VASP relaxed 62 defect structures with PBEsol, and then, with r²SCAN, the best at each charge that the defect held. A relaxation stops, often at its first step in the second functional, once it is predicted to gain under 4 meV more in the first or 8 meV in the second, and that gain is counted. One that runs out of steps may have up to 50 meV left. The size correction (after Kumagai and Oba) uses a static permittivity of 9.3 to 10.1 by axis.", "At a charge of −2 or above, the vacancy's holes can bond the anions around it in many ways. So further starting structures brought those anions together, or moved one towards the empty site. The most promising new structures, if any, were also relaxed in r²SCAN, and count where it finds them clearly lower. A still lower one isn't ruled out.", "The remaining notes are on the crystal's structure and ground state.", "The gap in r²SCAN is typically 20 to 30% too narrow, by our tests."], "caution": "Some of these results are doubtful; see the notes after them.", "values": {"host_band_gap_eV": 4.16, "stable_charges": null, "transition_levels": [{"charges": "+2/+1", "above_valence_band_eV": 1.44, "below_conduction_band_eV": 2.72}, {"charges": "+1/0", "above_valence_band_eV": 2.14, "below_conduction_band_eV": 2.02}, {"charges": "0/-3", "above_valence_band_eV": null, "below_conduction_band_eV": null}, {"charges": "-3/-4", "above_valence_band_eV": null, "below_conduction_band_eV": null}]}, "structure": {"cell": {"a": 5.343, "b": 5.098, "c": 6.342, "beta": 90.25}, "sites": [["Zn", "2a", 0.0787, 0, 0.3721], ["Zn", "2a", 0.4106, 0.5009, 0.8788], ["Ge", "2a", 0.4245, 0.503, 0.3704], ["Si", "2a", 0.0742, -0.0011, 0.8786], ["N", "2a", 0.0573, 0.3423, 0.9035], ["N", "2a", 0.091, 0.4007, 0.3482], ["N", "2a", 0.3864, 0.8991, 0.8603], ["N", "2a", 0.4361, 0.8653, 0.3879]], "relaxed_in": "r²SCAN", "starting_structure": "a calculated one from the Materials Project"}, "ground_state": {"method": "r²SCAN", "program": "our DFT code", "energy_above_hull_meV_per_atom": 6, "magnetic_order": "none"}, "notes_on_the_results": {"notes": ["VASP then ran HSE06 on eight of the defect's structures and on the perfect cell, with the atoms held. Those are the states that were stable in r²SCAN or might become so, and the hybrid hasn't tested any other charge. The valence-band top is the perfect cell's highest level, moved by r²SCAN's step from its k-point to the true top, and the gap of 4.2 eV is HSE06's by our DFT code.", "A hybrid can put a charge's structures and spins in another order than r²SCAN does, and tends to favour bonds between anions. So any other one that r²SCAN had relaxed was to be repeated too, if by r²SCAN's differences of energy it would come within 0.2 eV of being stable in HSE06, or within 0.8 eV where it has more such bonds than r²SCAN's choice. None came so near.", "The level (+2/+1) lies 1.44 eV above the valence-band top and 2.72 eV below the conduction-band bottom. (+1/0) lies 2.14 eV above the valence-band top and 2.02 eV below the conduction-band bottom.", "At a charge of −4, its 4 nearest N (at first 1.75 Å away) move about 0.25 Å outwards. At a charge of −3, with one unpaired electron and 73% of the atoms' spin on one N, its 4 nearest N (at first 1.75 Å away) move about 0.25 Å outwards. At a charge of 0, one N atom nearby moves 1.9 Å, into the empty site, and then has 3 N at 1.48 to 1.55 Å. At a charge of +1, with one unpaired electron and 51% of the atoms' spin on one N, one N atom nearby moves 2.2 Å, into the empty site, and then has 3 N at 1.42 to 1.44 Å. At a charge of +2, one N atom nearby moves 2.3 Å, into the empty site, and then has 3 N at 1.35 to 1.39 Å.", "At a charge of +2, HSE06 leaves a force of 1.2 eV/Å, net of any in the perfect cell, on an atom, so that state might gain up to some tenths of an eV by relaxing.", "At a charge of 0, +1 and +2 it has in effect become N on Si's site beside a vacancy of N. No barrier to that change was calculated, so a plain vacancy may persist, with other levels. Only the nearest neighbours are listed, so longer bonds may be left out.", "HSE06 often makes so wide a gap too narrow, by a few tenths of an eV or, in the widest, by over 2 eV, so levels may lie further from one edge or both than is given, and one just inside the true gap may be missed.", "Separate calculations, on this crystal or similar ones, suggest that, at a charge of −2, −3 or −4, the vacancy may have a lower structure than this search found, in which an atom of another element has left its own site for the empty one. So the values that this is estimated to change most aren't given, and others may be off by some tenths of an eV. The other values and notes are for the structures that were found, which may persist behind a barrier that wasn't calculated."]}, "run_times": {"this_property": ["Our DFT code, r²SCAN single point (16 atoms, 54 k-points): 17 s on 4 vCPUs (Intel Xeon Platinum 8259CL).", "Our DFT code, HSE06 single point with band energies (16 atoms, 36 k-points, bands at 3 k-points): 67 s on 16 vCPUs (Intel Xeon).", "Our DFT code, r²SCAN single point with band energies (16 atoms, 108 k-points, bands at 4 k-points): 25 s on 4 vCPUs (Intel Xeon 6975P-C).", "Our DFT code, r²SCAN DFPT Γ-point phonons, permittivity and Born charges with their ground state (16 atoms, 54 k-points, further k-points of its own for the field's response): 1.7 min on 4 vCPUs (Intel Xeon 6975P-C).", "pydefect, finite-size charge corrections, 69 runs: 1 to 4 s each on 4 vCPUs, summing to 2.4 min.", "Its runs, timed or not, include those on the perfect crystal, and the semilocal search for the defect's structures."]}}